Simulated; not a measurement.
{"formula": "NiPd3Sb12", "space_group": "R-3", "property": "Mössbauer parameters", "of": {"nucleus": "121Sb"}, "method": {"name": "r²SCAN+rVV10", "program": "dft", "known_error": "In our tests its isomer shifts missed 16 measured ones by 0.5 mm/s on average, and its quadrupole couplings missed 83 measured ones of various elements, three of them Sb's, by 10% in the median."}, "notes": ["The parameters are for atoms at rest. Velocities are for the γ ray of 37.13 keV. The coupling is eQVzz, for the ground level's tabulated quadrupole moment Q of −543 mb (Stone, IAEA, INDC(NDS)-0833, 2021). A site's number counts its element's sites in the structure's order.", "The isomer shift is against InSb, from the density at the nucleus by a straight line that is fitted to the measured shifts of 16 sites. In our tests that line put InSb itself at +0.47 mm/s, and not at zero. How well it ranks similar crystals hasn't been tested.", "Spin–orbit coupling is left out, which can move the gradients at and beside Sb. In our tests it moved some heavy elements' by next to nothing, and Bi's in Bi₂Se₃ by over half.", "Where the asymmetry is near 1, the signs and Vzz's axis say little."], "values": {"sites": {"Sb1": {"isomer_shift_mm_per_s": -1.61, "quadrupole_coupling_mm_per_s": 3.85, "Vzz_1e21_V_per_m2": -8.77, "asymmetry": 0.82, "Vzz_axis": "at 22° to its shortest bond (to Ni)"}, "Sb2": {"isomer_shift_mm_per_s": -1.59, "quadrupole_coupling_mm_per_s": -3.83, "Vzz_1e21_V_per_m2": 8.74, "asymmetry": 0.75, "Vzz_axis": "at 84° to its shortest bond (to Pd)"}}, "mean_isomer_shift_mm_per_s": -1.6}, "structure": {"cell": {"a": 13.256, "c": 8.141}, "sites": [["Ni", "3a", 0, 0, 0], ["Pd", "9e", 0.5, 0, 0], ["Sb", "18f", 0.0112, 0.1717, 0.8361], ["Sb", "18f", 0.0511, 0.6019, 0.2954]], "relaxed_in": "r²SCAN+rVV10", "starting_structure": "a guess, made by putting other elements into another crystal's structure, and relaxing or resizing it with learned potentials"}, "ground_state": {"method": "r²SCAN+rVV10", "program": "dft", "energy_above_hull_meV_per_atom": 33, "magnetic_order": "none"}, "notes_on_the_results": {"notes": ["By Löwdin's projections, Sb1's valence shell holds 1.75 s and 3.26 p electrons, of which the p orbital along the axis of Vzz holds 1.17 electrons, and the two across it 1.05 each on average; Sb2's valence shell holds 1.74 s and 3.24 p electrons, of which the p orbital along the axis of Vzz holds 1.01 electrons, and the two across it 1.11 each on average. These counts move charge from anions to cations, so they compare only between sites with like neighbours, and to about 0.03 electron. In our tests an imbalance of under 0.2 electron followed the gradient poorly. In a few test crystals an s electron was worth about −19 mm/s of shift, and a p electron +1."]}, "run_times": {"this_property": ["r²SCAN+rVV10 single point with electric field gradients, 2 runs (16 atoms): 25 s (6×6×6 k-mesh) and 41 s (8×8×8 k-mesh) on 16 vCPUs (AMD EPYC).", "r²SCAN+rVV10 single point (16 atoms, 6×6×6 k-mesh): 27 s on 16 vCPUs (AMD EPYC).", "Together these used 25 vCPU-minutes."]}}